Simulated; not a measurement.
{"material": "amorphous SiO₂/largely crystalline HfO₂ with an oxide layer of 75% Be and 25% Ti", "family": "dipole layers between amorphous silica and largely crystalline hafnia", "design": {"dopant": "Ti", "codopant": "Be", "share": 75}, "added_cations_1e14_per_cm2": {"Be": 5.44, "Ti": 1.81}, "method": "Learned potentials made this structure. NEP89 quenched the two films, and PET-MAD relaxed them, and then, with every mass set to 25 u, melted the middle of the stack at 5000 K, held it at 3200 K for 4.5 ps, cooled it to 1400 K in 9 ps and then to 100 K, and relaxed it. r²SCAN at 500 eV (PAW, Γ point, dipole correction) then relaxed it for up to 12 steps, towards 0.12 eV/Å. Atoms tagged 0 stayed where the potentials put them, and those tagged 2 moved as one body. The undoped stacks' and crystalline oxides' values were calculated beforehand in the DFT code, with the same PAW files. A threshold shift is the vacuum step of a blank, which is the same stack with a layer of HfO₂, less this stack's.", "check_against_measurements": "This method missed its check: for six elements, differences between mean shifts were 0.32 V off, where 0.25 was allowed and predicting no change gives 0.44. That supports a large change's direction, and not its size. The other quantities are unchecked. No measured shift was compared for Be. Measured with Ti alone, in other stacks: about +0.25 V for 1 nm of its oxide (Maeng et al., Applied Physics Letters 96, 082905, 2010).", "limits": "There is no silicon channel, gate metal or fixed charge, and the layer was put at the interface by hand. The potentials have no explicit long-range electrostatics. PET-MAD's energies favour large dipoles more than r²SCAN's do, so it probably exaggerates differences between layers. The slab's free faces can set its gap. The melt's height is fixed by an assumed volume for each oxide, which the added thickness mostly repeats.", "note": "This is one small glass. Its step scatters from glass to glass by 0.6 to 1.2 V, depending on the layer, so only the mean of many is a prediction. A state's shares are as the DFT code divides it among the atoms, and another division would give other shares.", "zero_of_the_shifts": "The blank only adds HfO₂ to HfO₂, which should shift nothing, yet its vacuum step lies 0.26 ± 0.05 V from that of the stack with no layer, for an unknown cause. So the zero of these shifts is unsure by about that much, and those from the blank were mostly more negative than the measured ones.", "threshold_shift_of_all_cells_V": {"mean": 0.125, "standard_error": 0.074, "cells": 128, "mean_from_the_stack_with_no_layer": 0.389}, "r2SCAN": {"vacuum_step_hafnia_less_silica_eV": -2.871, "slab_gap_eV": 2.377, "highest_filled_state_shares": {"O": 0.94, "Si": 0.04, "Hf": 0.0, "Be": 0.02, "Ti": 0.0}, "lowest_empty_state_shares": {"O": 0.17, "Si": 0.0, "Hf": 0.03, "Be": 0.0, "Ti": 0.79}, "threshold_shift_V": 1.483, "largest_force_left_eV_per_angstrom": 0.098, "dopants": {"Be": {"effective_coordination_number": 3.14, "oxygen_bond_angstrom": 1.582, "share_of_its_oxygens_on_Si": 0.65, "share_of_its_oxygens_on_Hf": 0.47}, "Ti": {"effective_coordination_number": 3.93, "oxygen_bond_angstrom": 1.871, "share_of_its_oxygens_on_Si": 0.22, "share_of_its_oxygens_on_Hf": 0.78}}, "Si_O_Si_bridges": 38, "oxygens_on_one_Si": 20, "O_O_bonds": 0}, "structure_from_the_learned_potentials": {"cell_angstrom": [10.5, 10.5, 28.0], "elements": "O O O Si O O Si Si O O O O O O Si O O Si Si O O O Si O O Si Si Si Si O O O Si Si O O O O O O O O O Si O Si O O O O O O Si Si Si O Si O Si O Si O O Si O Si Si O O O O O O O Hf O O O Hf O O O Hf O O O O Hf Hf Hf O Hf Hf Hf O Hf Hf O Hf O Hf Hf O O O Hf Hf O O O O O Hf O O O Hf O O O Hf Hf O Hf O Hf Hf O O O O O O O O O Hf O O O O O O O Be O O Ti O Be O O O O O O Ti Be O Be Be Be", "tags": "001010111011001110000110000011110101011110001100110011000111111100001100212122211211121222112121112111212212211112122212222121111112221122221212111111111111111111", "positions_angstrom": [[1.993, 1.491, 8.912], [4.124, 2.274, 7.515], [4.744, 3.07, 17.004], [9.264, 4.665, 5.991], [5.738, 4.743, 15.33], [5.684, 2.677, 5.484], [4.944, 9.187, 9.393], [4.784, 2.404, 12.544], [8.847, 9.501, 10.432], [8.797, 4.752, 7.545], [7.621, 10.032, 17.334], [0.555, 5.67, 9.592], [2.145, 7.383, 7.975], [10.11, 0.345, 8.667], [5.866, 6.179, 9.762], [10.28, 9.373, 12.738], [3.45, 3.227, 9.903], [0.971, 0.713, 7.904], [4.201, 2.12, 5.909], [4.209, 0.537, 5.547], [8.827, 8.846, 6.0], [6.068, 1.604, 12.021], [8.632, 0.095, 9.244], [0.707, 1.694, 6.622], [6.186, 9.282, 5.98], [2.077, 8.446, 6.742], [9.853, 7.606, 6.31], [4.667, 9.713, 6.368], [7.114, 0.072, 14.044], [4.456, 6.94, 13.509], [5.772, 7.766, 9.185], [6.675, 4.948, 8.949], [0.854, 7.152, 8.94], [9.99, 4.834, 10.516], [7.365, 2.613, 7.614], [4.654, 1.542, 19.044], [4.688, 10.034, 7.956], [3.529, 8.896, 10.125], [9.192, 5.947, 11.384], [0.987, 8.228, 10.129], [1.676, 0.11, 11.097], [10.065, 7.369, 7.936], [2.804, 2.816, 5.336], [7.881, 3.848, 8.532], [5.649, 10.189, 10.561], [8.849, 9.41, 12.038], [1.689, 9.894, 7.347], [1.978, 3.761, 7.613], [0.289, 3.912, 11.584], [4.372, 5.712, 9.995], [3.549, 8.567, 6.067], [7.71, 10.076, 8.004], [2.121, 9.091, 10.912], [1.163, 3.81, 12.926], [2.926, 2.761, 8.482], [8.186, 3.61, 5.317], [1.425, 3.113, 6.228], [4.726, 3.923, 12.002], [8.585, 9.182, 16.345], [4.796, 4.345, 19.034], [7.89, 6.512, 12.137], [7.984, 9.491, 14.892], [6.608, 6.258, 11.214], [1.122, 8.982, 13.546], [9.304, 6.249, 5.574], [7.235, 2.443, 5.992], [7.643, 9.903, 6.393], [7.726, 0.898, 5.701], [8.935, 3.803, 9.795], [2.402, 4.854, 12.896], [0.268, 4.088, 5.657], [0.856, 7.983, 5.759], [8.301, 4.8, 22.63], [2.037, 0.606, 18.081], [1.757, 3.048, 22.254], [8.002, 0.168, 12.679], [8.299, 1.301, 22.626], [0.286, 10.049, 20.869], [9.672, 8.298, 21.155], [3.709, 6.8, 18.002], [0.436, 4.092, 14.348], [0.284, 3.05, 20.867], [3.245, 9.476, 17.35], [1.706, 8.527, 18.402], [4.489, 2.714, 14.131], [3.008, 10.056, 20.671], [9.64, 8.307, 19.065], [1.758, 10.049, 22.256], [1.758, 6.547, 22.25], [7.008, 6.548, 22.258], [3.994, 0.168, 15.91], [3.032, 2.48, 18.13], [4.424, 8.3, 21.152], [0.243, 10.035, 18.477], [3.052, 8.301, 22.622], [6.532, 9.972, 18.914], [8.157, 6.819, 18.6], [6.877, 8.149, 19.241], [7.004, 3.048, 22.255], [5.941, 7.55, 15.548], [1.215, 4.326, 16.146], [4.106, 5.008, 13.818], [0.609, 1.3, 22.682], [3.204, 5.078, 15.62], [3.052, 4.798, 22.62], [9.672, 1.299, 21.155], [4.678, 5.238, 17.224], [5.861, 8.302, 22.683], [5.534, 3.048, 20.864], [5.638, 9.875, 13.557], [6.656, 5.85, 17.581], [7.962, 3.972, 16.154], [2.93, 1.315, 14.691], [3.01, 6.55, 20.666], [2.286, 2.505, 16.154], [5.536, 6.55, 20.868], [4.419, 1.298, 21.155], [0.611, 4.801, 22.68], [8.016, 8.088, 12.411], [8.26, 10.049, 20.671], [7.007, 10.049, 22.254], [9.67, 4.799, 21.155], [8.302, 8.299, 22.628], [7.362, 5.99, 15.535], [0.611, 8.296, 22.681], [1.95, 6.484, 18.618], [8.891, 3.098, 18.3], [7.721, 5.877, 13.626], [2.251, 8.496, 12.445], [9.684, 1.271, 19.017], [2.254, 4.398, 18.17], [8.258, 6.549, 20.672], [0.286, 6.548, 20.861], [5.86, 4.799, 22.679], [6.954, 2.478, 17.953], [9.228, 4.979, 18.992], [4.423, 4.798, 21.15], [5.858, 1.298, 22.681], [3.005, 3.044, 20.667], [3.05, 1.3, 22.63], [10.399, 3.262, 17.141], [8.256, 3.052, 20.67], [10.071, 9.741, 16.667], [5.538, 10.05, 20.862], [4.094, 4.376, 10.574], [3.135, 8.136, 15.754], [0.799, 7.812, 14.583], [4.685, 8.3, 14.594], [8.504, 7.526, 16.596], [5.55, 2.885, 18.702], [1.743, 10.314, 14.272], [3.795, 1.035, 12.375], [6.89, 1.446, 14.932], [1.776, 2.279, 12.971], [7.836, 1.309, 9.915], [1.118, 6.334, 16.771], [6.486, 2.916, 16.019], [6.659, 0.957, 10.717], [4.744, 9.299, 18.502], [5.17, 0.086, 12.091], [1.693, 7.362, 15.671], [2.235, 1.207, 11.894]]}, "structure_after_r2SCAN": {"cell_angstrom": [10.5, 10.5, 28.0], "elements": "O O O Si O O Si Si O O O O O O Si O O Si Si O O O Si O O Si Si Si Si O O O Si Si O O O O O O O O O Si O Si O O O O O O Si Si Si O Si O Si O Si O O Si O Si Si O O O O O O O Hf O O O Hf O O O Hf O O O O Hf Hf Hf O Hf Hf Hf O Hf Hf O Hf O Hf Hf O O O Hf Hf O O O O O Hf O O O Hf O O O Hf Hf O Hf O Hf Hf O O O O O O O O O Hf O O O O O O O Be O O Ti O Be O O O O O O Ti Be O Be Be Be", "tags": "001010111011001110000110000011110101011110001100110011000111111100001100212122211211121222112121112111212212211112122212222121111112221122221212111111111111111111", "positions_angstrom": [[1.993, 1.491, 8.912], [4.124, 2.274, 7.515], [4.656, 2.917, 16.842], [9.264, 4.665, 5.991], [5.685, 4.574, 15.171], [5.684, 2.677, 5.484], [4.956, 9.15, 9.35], [4.796, 2.31, 12.475], [8.838, 9.374, 10.35], [8.797, 4.752, 7.545], [7.6, 9.766, 17.191], [0.583, 5.637, 9.526], [2.145, 7.383, 7.975], [10.11, 0.345, 8.667], [5.858, 6.156, 9.713], [10.291, 9.357, 12.652], [3.435, 3.201, 9.919], [0.971, 0.713, 7.904], [4.201, 2.12, 5.909], [4.209, 0.537, 5.547], [8.827, 8.846, 6.0], [6.079, 1.492, 12.024], [8.647, 0.052, 9.232], [0.707, 1.694, 6.622], [6.186, 9.282, 5.98], [2.077, 8.446, 6.742], [9.853, 7.606, 6.31], [4.667, 9.713, 6.368], [7.058, -0.106, 13.906], [4.4, 6.822, 13.307], [5.76, 7.727, 9.119], [6.657, 4.922, 8.92], [0.854, 7.152, 8.94], [10.022, 4.788, 10.424], [7.365, 2.613, 7.614], [4.499, 1.363, 18.848], [4.688, 10.034, 7.956], [3.542, 8.874, 10.094], [9.252, 5.89, 11.319], [0.99, 8.168, 10.168], [1.644, 0.073, 11.008], [10.065, 7.369, 7.936], [2.804, 2.816, 5.336], [7.881, 3.848, 8.532], [5.688, 10.106, 10.531], [8.865, 9.291, 11.95], [1.689, 9.894, 7.347], [1.978, 3.761, 7.613], [0.316, 3.808, 11.435], [4.371, 5.693, 10.005], [3.549, 8.567, 6.067], [7.71, 10.076, 8.004], [2.139, 9.07, 10.871], [1.156, 3.73, 12.782], [2.926, 2.761, 8.482], [8.186, 3.61, 5.317], [1.425, 3.113, 6.228], [4.783, 3.836, 11.953], [8.546, 8.952, 16.161], [4.647, 4.132, 18.842], [7.929, 6.408, 12.05], [7.904, 9.292, 14.74], [6.631, 6.239, 11.146], [1.106, 8.927, 13.475], [9.304, 6.249, 5.574], [7.235, 2.443, 5.992], [7.643, 9.903, 6.393], [7.726, 0.898, 5.701], [8.928, 3.762, 9.774], [2.407, 4.755, 12.745], [0.268, 4.088, 5.657], [0.856, 7.983, 5.759], [8.185, 4.599, 22.43], [1.899, 0.495, 17.931], [1.641, 2.846, 22.054], [7.956, 0.025, 12.558], [8.183, 1.099, 22.426], [0.17, 9.847, 20.669], [9.556, 8.096, 20.955], [3.632, 6.611, 17.861], [0.406, 4.032, 14.186], [0.168, 2.848, 20.667], [3.166, 9.406, 17.174], [1.642, 8.393, 18.218], [4.478, 2.583, 14.063], [2.893, 9.854, 20.471], [9.565, 8.098, 18.874], [1.642, 9.847, 22.056], [1.642, 6.345, 22.05], [6.893, 6.346, 22.058], [3.945, 0.132, 15.811], [2.885, 2.36, 18.013], [4.308, 8.099, 20.953], [0.148, 9.86, 18.283], [2.936, 8.099, 22.422], [6.465, 9.764, 18.734], [8.071, 6.626, 18.418], [6.791, 7.949, 19.092], [6.889, 2.846, 22.055], [5.868, 7.308, 15.382], [1.138, 4.207, 15.998], [4.084, 4.909, 13.693], [0.493, 1.098, 22.482], [3.15, 4.968, 15.486], [2.936, 4.596, 22.421], [9.556, 1.097, 20.955], [4.623, 5.098, 17.065], [5.745, 8.1, 22.483], [5.418, 2.846, 20.665], [5.574, 9.727, 13.444], [6.582, 5.661, 17.435], [7.862, 3.752, 16.058], [2.859, 1.236, 14.574], [2.895, 6.348, 20.467], [2.205, 2.413, 16.024], [5.42, 6.348, 20.668], [4.303, 1.096, 20.955], [0.495, 4.6, 22.48], [8.091, 7.962, 12.398], [8.144, 9.847, 20.472], [6.891, 9.847, 22.055], [9.554, 4.597, 20.955], [8.186, 8.097, 22.428], [7.325, 5.766, 15.376], [0.495, 8.094, 22.481], [1.855, 6.348, 18.444], [8.765, 2.919, 18.045], [7.724, 5.682, 13.494], [2.313, 8.536, 12.424], [9.564, 1.086, 18.814], [2.069, 4.262, 18.053], [8.143, 6.347, 20.472], [0.17, 6.346, 20.661], [5.744, 4.597, 22.48], [6.82, 2.202, 17.757], [9.112, 4.776, 18.797], [4.307, 4.597, 20.951], [5.742, 1.096, 22.481], [2.889, 2.842, 20.468], [2.935, 1.098, 22.43], [10.293, 3.108, 16.93], [8.14, 2.85, 20.471], [10.029, 9.519, 16.466], [5.422, 9.848, 20.662], [4.113, 4.346, 10.552], [3.106, 8.029, 15.602], [0.78, 7.684, 14.418], [4.646, 8.132, 14.427], [8.456, 7.3, 16.405], [5.394, 2.66, 18.395], [1.651, 10.236, 14.289], [3.779, 0.974, 12.248], [6.852, 1.246, 14.817], [1.771, 2.205, 12.864], [7.889, 1.25, 9.962], [1.052, 6.217, 16.585], [6.354, 2.702, 15.849], [6.746, 0.825, 10.772], [4.677, 9.119, 18.282], [5.121, -0.014, 11.997], [1.67, 7.236, 15.509], [2.241, 1.191, 11.735]]}, "run_times": ["melt and quench of 2 cells with the learned potential PET-MAD, 64 runs (162 atoms): 3,351 to 7,059 s each on 4 vCPUs (AMD EPYC).", "r²SCAN relaxation, 128 runs (162 atoms): 124 to 1,234 s each on 16 vCPUs (AMD EPYC, Intel Xeon).", "HSE06 single point, 4 runs (162 atoms): 381 to 1,154 s each on 16 vCPUs (AMD EPYC, Intel Xeon)."]}